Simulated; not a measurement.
{"formula": "C8H15N3O2S", "space_group": "P-1", "property": "effective masses", "method": {"name": "r²SCAN+rVV10 without spin–orbit coupling or phonons, as the bare bands' conductivity masses, averaged over each edge's carriers at 300 K", "program": "The DFT code and BoltzTraP2 26.3.1"}, "notes": ["A carrier's mass is the harmonic mean over directions.", "The distance to the next band is the least at one k-point, among the states within 0.1 eV of the edge.", "A density-of-states mass gives the effective density of states at 300 K, and can lie under the conductivity mass where a band isn't parabolic.", "Values are capped at 50 mₑ. A heavier mass is only rough, and the interpolation's noise can make it far too light.", "Coordinates of k are in the reciprocal axes of the conventional cell.", "The remaining notes are on the crystal's structure and ground state.", "In a crystal of molecules, the gap in r²SCAN+rVV10 was typically 35 to 45% narrower than by G₀W₀ in our tests."], "values": {"electron_mass_mₑ": 4.2, "electron_masses_by_direction_mₑ": {"at 8° from c": 1.8, "at 11° from [1−10]": 8.0, "at 20° from the normal to the bc plane": 30}, "electron_density_of_states_mass_mₑ": 5.3, "effective_density_of_conduction_states_at_300_K_per_cm3": 3e+20, "conduction_bottom_at": "Γ", "distance_to_the_next_conduction_band_eV": 0.11, "hole_mass_mₑ": "over 50", "hole_masses_by_direction_mₑ": {"at 17° from [110]": 31, "at 11° from [1−10]": "over 50", "at 15° from the normal to the ab plane": "over 50"}, "hole_density_of_states_mass_mₑ": 13, "effective_density_of_valence_states_at_300_K_per_cm3": 1.2e+21, "valence_top_at": "zone-boundary point k = (0, 0, 0.5)", "distance_to_the_next_valence_band_eV": 0.04}, "structure": {"cell": {"a": 8.326, "b": 8.696, "c": 8.845, "alpha": 99.28, "beta": 117.36, "gamma": 108.91}, "sites": [["C", "2i", 0.0772, 0.0384, 0.2795], ["C", "2i", 0.0969, 0.3748, 0.6439], ["C", "2i", 0.1393, 0.0278, 0.8808], ["C", "2i", 0.2159, 0.7779, 0.858], ["C", "2i", 0.2807, 0.5222, 0.8194], ["C", "2i", 0.3463, 0.0087, 0.7584], ["C", "2i", 0.4084, 0.7545, 0.7215], ["C", "2i", 0.4283, 0.9135, 0.7018], ["H", "2i", 0.0413, 0.6186, 0.3807], ["H", "2i", 0.0829, 0.037, 0.405], ["H", "2i", 0.0864, 0.2494, 0.6546], ["H", "2i", 0.1087, 0.3825, 0.5271], ["H", "2i", 0.1401, 0.9543, 0.2495], ["H", "2i", 0.145, 0.0105, 1.0018], ["H", "2i", 0.1716, 0.1715, 0.3018], ["H", "2i", 0.2302, 0.1652, 0.9142], ["H", "2i", 0.2652, 0.52, 0.9346], ["H", "2i", 0.2616, 0.5652, 0.2356], ["H", "2i", 0.4197, 0.5149, 0.8501], ["H", "2i", 0.4449, 0.6495, 0.4603], ["H", "2i", 0.4514, 0.5103, 0.3111], ["H", "2i", 0.4974, 0.7144, 0.3055], ["H", "2i", 0.5115, 0.9662, 0.6428], ["O", "2i", 0.3581, 0.1525, 0.7461], ["O", "2i", 0.4737, 0.6603, 0.6676], ["N", "2i", 0.2395, 0.9337, 0.8358], ["N", "2i", 0.3062, 0.6938, 0.8061], ["N", "2i", 0.4139, 0.6114, 0.3279], ["S", "2i", 0.0823, 0.6927, 0.9468]], "relaxed_in": "r²SCAN+rVV10", "starting_structure": "a measured one from the Crystallography Open Database"}, "ground_state": {"method": "r²SCAN+rVV10", "program": "dft", "energy_above_hull_meV_per_atom": 114, "magnetic_order": "none"}, "notes_on_the_results": {"notes": ["Holes, whose edge lies at the zone-boundary point k = (0, 0, 0.5): 30.9 mₑ at 17° from [110], 76 at 11° from [1−10] and 110 at 15° from the normal to the ab plane, with a harmonic mean of 55. Their density-of-states mass, with all bands and valleys, is 13.2 mₑ. At the edge's own wavevector, the next band lies 0.21 eV lower. Among the states within 0.1 eV of the edge, that vertical distance falls to about 0.04 eV.", "The remaining notes are on the crystal's structure and ground state.", "Its volume ends 6% smaller than in the measured structure from which it began. The calculation leaves out thermal and zero-point expansion."], "on_the_method": {"known_error": "We have no test on crystals of molecules or on bands as narrow as its electrons' and holes', whose masses depend strongly on the functional, and whose real carriers often hop as small polarons."}}, "run_times": {"this_property": ["r²SCAN+rVV10 single point with band energies, 5 runs (58 atoms, 3×3×3 k-mesh): from 16 s (bands at 61 k-points) to 44 s (bands at 320 k-points) on 16 vCPUs (AMD EPYC), summing to 2.4 min.", "BoltzTraP2, band interpolation and Boltzmann transport (58 atoms, 6 bands, 400 irreducible k-points): 7 s on 4 vCPUs (AMD EPYC).", "Together these used 39 vCPU-minutes."]}}